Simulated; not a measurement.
{"formula": "MgCr4S8", "space_group": "R3m", "property": "electric field gradients and quadrupole couplings", "method": {"name": "r²SCAN", "program": "dft", "known_error": "In our tests on 74 crystals, none a known magnet or with a U, 83 quadrupole couplings lay typically 10% from the measured ones, but small ones can be far off, and in four salts with nearly degenerate d orbitals Fe's Mössbauer splittings were mostly 1.6 to 3 times too large."}, "notes": ["The gradients are for atoms at rest. Vzz is the tensor's principal value of largest size. A coupling is the size of eQVzz/h, for the isotope's tabulated quadrupole moment Q (Stone, IAEA, INDC(NDS)-0833, 2021). A site's number counts its element's sites in the structure's order.", "The gradients are those of the magnetic state, whose order, uneven filling of the orbitals or slight distortion can give a site a gradient or an asymmetry that the structure's symmetry forbids. Where it makes a site's atoms differ, the largest is given. An NQR line leaves out the hyperfine field of that order, which would split it.", "The remaining notes are on the crystal's structure and ground state.", "Without a U, r²SCAN can turn an insulating sulfide or selenide with moments into a metal, as r²SCAN did GaV₄S₈ in our tests, though most such metals had no gap in HSE06 either.", "r²SCAN can give a metal moments that are too large, or that the real one lacks, and can choose the wrong order."], "caution": "The crystal's structure or ground state is in some doubt; see the notes after the results.", "structure": {"cell": {"a": 6.935, "c": 17.143}, "sites": [["Mg", "3a", 0, 0, 0], ["Cr", "3a", 0, 0, 0.4985], ["Cr", "9b", 0.1726, 0.8274, 0.3341], ["S", "3a", 0, 0, 0.2654], ["S", "3a", 0, 0, 0.7484], ["S", "9b", 0.1573, 0.8427, 0.585], ["S", "9b", 0.175, 0.825, 0.0809]], "relaxed_in": "r²SCAN", "starting_structure": "a calculated one from the Materials Project"}, "values": {"sites": {"Mg": {"Vzz_1e21_V_per_m2": -0.26, "asymmetry": 0.0, "Vzz_axis": "along c", "isotope": "25Mg", "quadrupole_coupling_size_MHz": 1.24, "highest_NQR_line_MHz": 0.371}, "Cr1": {"Vzz_1e21_V_per_m2": -1.07, "asymmetry": 0.0, "isotope": "53Cr", "quadrupole_coupling_size_MHz": 3.87, "highest_NQR_line_MHz": 1.94}, "Cr2": {"Vzz_1e21_V_per_m2": 1.26, "asymmetry": 0.12, "isotope": "53Cr", "quadrupole_coupling_size_MHz": 4.57, "highest_NQR_line_MHz": 2.29}, "S1": {"Vzz_1e21_V_per_m2": 1.19, "asymmetry": 0.0, "isotope": "33S", "quadrupole_coupling_size_MHz": 1.99, "highest_NQR_line_MHz": 0.995}, "S2": {"Vzz_1e21_V_per_m2": -6.01, "asymmetry": 0.0, "isotope": "33S", "quadrupole_coupling_size_MHz": 10.1, "highest_NQR_line_MHz": 5.04}, "S3": {"Vzz_1e21_V_per_m2": -2.63, "asymmetry": 0.28, "isotope": "33S", "quadrupole_coupling_size_MHz": 4.42, "highest_NQR_line_MHz": 2.24}, "S4": {"Vzz_1e21_V_per_m2": -2.47, "asymmetry": 0.17, "isotope": "33S", "quadrupole_coupling_size_MHz": 4.15, "highest_NQR_line_MHz": 2.08}}}, "ground_state": {"method": "r²SCAN", "program": "dft", "energy_above_hull_meV_per_atom": 94, "magnetic_order": "ferromagnetic"}, "notes_on_the_results": {"notes": ["At Cr1, Cr2, S1, S2, S3 and S4, a coarser mesh of k-points may change the gradient by up to a quarter, or by 0.04 × 10²¹ V/m² where it is small.", "The remaining notes are on the crystal's structure and ground state.", "Another structure of this formula, one from the Materials Project in space group F-43m, lies 13 meV per atom below the crystal."]}, "run_times": {"this_property": ["r²SCAN single point with electric field gradients, 2 runs (13 atoms, spin-polarised): 26 s (7×7×7 k-mesh) and 44 s (9×9×9 k-mesh) on 16 vCPUs (AMD EPYC)."]}}